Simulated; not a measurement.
{"formula": "TiV2W5", "space_group": "I4/mmm", "property": "electric field gradients and quadrupole couplings", "method": {"name": "r²SCAN", "program": "dft", "known_error": "In our tests on 74 crystals, 83 quadrupole couplings of various elements lay typically 10% from the measured ones, and within 25% four times in five, though small ones can be far off."}, "notes": ["Spin–orbit coupling is left out, which can move the gradients at and beside W. In our tests it moved some heavy elements' by next to nothing, and Bi's in Bi₂Se₃ by over half."], "caution": "Some of these results are doubtful; see the notes after them.", "values": {"sites": null}, "structure": {"cell": {"a": 6.228, "c": 6.243}, "sites": [["Ti", "2a", 0, 0, 0], ["V", "4c", 0, 0.5, 0], ["W", "2b", 0, 0, 0.5], ["W", "8f", 0.25, 0.25, 0.25]], "relaxed_in": "r²SCAN", "starting_structure": "a calculated one from the Alexandria database"}, "ground_state": {"method": "r²SCAN", "program": "dft", "energy_above_hull_meV_per_atom": 55, "magnetic_order": "none"}, "notes_on_the_results": {"notes": ["The gradients are for atoms at rest. Vzz is the tensor's principal value of largest size, in 10²¹ V/m², and η its asymmetry. C_Q is the size of eQVzz/h, for ⁵¹V, which has spin 7/2 and Q = −52 mb (Stone, IAEA, INDC(NDS)-0833, 2021). A site's number counts its element's sites in the structure's order. None is given as a value, since a gradient at V didn't settle.", "The gradient at V didn't settle, since its Vzz of about −0.13 changes by 0.08 on a coarser mesh of k-points.", "Vzz at other sites: Ti under 0.005 in size, W1 −1.20, W2 −9.80 (with η = 0.99, so of unsure sign).", "At another element's site that isn't called unsure, a coarser mesh of k-points may change the gradient by up to a quarter, or by 0.04 × 10²¹ V/m² where it is small."]}, "run_times": {"this_property": ["r²SCAN single point with electric field gradients (8 atoms, 15×15×15 k-mesh): 13 s on 16 vCPUs (AMD EPYC).", "r²SCAN single point with electric field gradients (8 atoms, 1,536 k-points): 24 s on 4 vCPUs (AMD EPYC).", "Together these used 5.1 vCPU-minutes."]}}